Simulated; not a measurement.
{"formula": "Mg4Cu3", "space_group": "I4/mmm", "property": "optical response and colour of a metal", "method": {"name": "r²SCAN", "program": "dft", "known_error": "In our tests on 21 metals, its reflectance near 633 nm missed the measured one by 4 percentage points in the median, but by 19 to 28 in copper, TiN and AuAl₂, and in an earlier test by 38 in VN."}, "notes": ["The spectrum is that of independent particles, without local fields or spin–orbit coupling. The free electrons' damping isn't calculated, but taken as 0.1 eV. The transitions between bands are smeared by 0.1 eV, and their lifetimes, which would smooth peaks and dips, are left out.", "A reflectance is a flat surface's at normal incidence, and the colour is that of its mirror reflection in daylight. They and ε are means over polarisations. The film is free-standing and has that mean ε, and the sunlight is AM1.5G. The sphere is far smaller than the wavelength, and a value for a range is a mean over photon energy.", "r²SCAN puts the filled d bands of Cu too high, so any transitions from them begin too low, in a true metal by some tenths of an eV.", "The lowest plasmon is taken as the first energy at which ε₁ rises through zero with an ε₂ under 2, or under 5 if that zero is sharp. The strongest peak of energy loss can lie far higher. Over 8 eV ε₁ often grazes zero, so the plasmon can be many eV wide, and another zero could have counted. Its energy hasn't been tested against measurement."], "values": {"unscreened_plasma_energy_of_free_electrons_eV": 7.32, "least_unscreened_plasma_energy_over_polarisations_eV": 7.04, "polarisation_of_plasmon_and_onset": "none, as they are those of the mean ε", "lowest_plasmon_eV": 11.73, "interband_onset_eV": null, "reflectance_percent": {"450 nm": 76, "550 nm": 78, "633 nm": 77, "650 nm": 78}, "permittivity_at_633_nm": {"ε1": -20, "ε2": 17}, "interband_ε2": {"0.5 eV": 47, "0.75 eV": 20, "1 eV": 14, "1.25 eV": 26, "1.5 eV": 32, "2 eV": 16, "3 eV": 5.9, "5 eV": 2.7}, "plasmonic_quality_−ε1/ε2_at_633_nm": 1.2, "colour_CIELAB": {"L*": 91, "a*": -2, "b*": 1, "C*": 2}, "sunlight_absorbed_by_an_opaque_piece_percent": 21, "daylight_through_a_10_nm_film_percent": 22, "width_of_hyperbolic_range_eV": 0.0, "absorption_of_a_small_sphere_in_water_um2_per_um3": {"400 to 700 nm": 13, "700 to 1350 nm": 3.1}, "mean_interband_ε2_from_800_to_2500_nm": 25}, "structure": {"cell": {"a": 3.112, "c": 23.974}, "sites": [["Mg", "4e", 0, 0, 0.1601], ["Mg", "4e", 0, 0, 0.4354], ["Cu", "2a", 0, 0, 0], ["Cu", "4e", 0, 0, 0.2745]], "relaxed_in": "r²SCAN", "starting_structure": "a calculated one from the Alexandria database"}, "ground_state": {"method": "r²SCAN", "program": "dft", "energy_above_hull_meV_per_atom": 68, "magnetic_order": "none"}, "notes_on_the_results": {"notes": ["The free electrons' plasma energy is 7.32 eV (7.5 across c and 7.0 along c). With the transitions between bands, the lowest plasmon lies at 11.73 eV, where the mean ε₁ rises through zero and ε₂, with the free electrons' part, is 0.57.", "Up to 8 eV, the mean ε₂ of the transitions between bands has a local peak of 32 at 1.4 eV. It is already over 1 at 0.3 eV, the lowest energy that is looked at, so no onset is given. A clear window, in which it stays under 1 just above the plasmon, is looked for only where the plasmon lies under 5 eV.", "At 633 nm, depending on the polarisation, it reflects 75% across c and 80% along c, a contrast of 5 points.", "The absorption of a small sphere of it in water has no strong, clear peak between 0.5 and 5 eV, but rises to 194 μm² per μm³ by 5 eV. The sphere's plasmon needs ε₁ near −3.5 and a small ε₂."]}, "run_times": {"this_property": ["r²SCAN single point with independent-particle optics (7 atoms, 512 k-points, 256-point k-mesh for the optics, 86 bands, k·p interpolation between the k-points): 1.9 min on 4 vCPUs (Intel Xeon)."]}}